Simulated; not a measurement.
{"formula": "CeYSe2", "space_group": "R-3m", "property": "electric field gradients and quadrupole couplings", "method": {"name": "r²SCAN+rVV10", "program": "dft", "known_error": "In our tests on 74 crystals, none a known magnet or with a U, 83 quadrupole couplings lay typically 10% from the measured ones, but small ones can be far off, and in four salts with nearly degenerate d orbitals Fe's Mössbauer splittings were mostly 1.6 to 3 times too large."}, "notes": ["Spin–orbit coupling is left out, which can move the gradients at and beside Ce. In our tests it moved some heavy elements' by next to nothing, and Bi's in Bi₂Se₃ by over half.", "The gradients are those of the magnetic state, whose order, uneven filling of the orbitals or slight distortion can give a site a gradient or an asymmetry that the structure's symmetry forbids.", "The remaining notes are on the crystal's structure and ground state.", "r²SCAN leaves the 4f electron of trivalent Ce at the Fermi level, which can make an insulator a metal. A partly filled 4f shell has several states in r²SCAN, and a calculation can end in one that is up to 0.1 eV per atom above the lowest.", "r²SCAN+rVV10 can give a metal moments that are too large, or that the real one lacks, and can choose the wrong order."], "caution": "Some of these results are doubtful; see the notes after them.", "structure": {"cell": {"a": 4.112, "c": 20.705}, "sites": [["Ce", "3a", 0, 0, 0], ["Y", "3b", 0, 0, 0.5], ["Se", "6c", 0, 0, 0.2448]], "relaxed_in": "r²SCAN+rVV10", "starting_structure": "a calculated one from the Alexandria database"}, "values": {"sites": null}, "ground_state": {"method": "r²SCAN+rVV10", "program": "dft", "energy_above_hull_meV_per_atom": 0, "magnetic_order": "antiferromagnetic"}, "notes_on_the_results": {"notes": ["The gradients are for atoms at rest. Vzz is the tensor's principal value of largest size, in 10²¹ V/m², and η its asymmetry. None is given as a value, since a gradient at Se didn't settle.", "The gradient at Se didn't settle, since its Vzz of about −0.20 changes by 0.06 on a coarser mesh of k-points.", "Vzz at other sites: Ce −1.98, Y −0.12. Vzz at Ce is unsure, since the f shell may be partly filled, and this calculation can't be relied on for which of its orbitals are filled.", "At another element's site that isn't called unsure, a coarser mesh of k-points may change the gradient by up to a quarter, or by 0.04 × 10²¹ V/m² where it is small.", "The remaining notes are on the crystal's structure and ground state.", "A distortion to a lower symmetry strains the crystal by up to 0.6%, which is averaged out in the structure that is given."]}, "run_times": {"this_property": ["r²SCAN+rVV10 single point with electric field gradients, 2 runs (8 atoms, spin-polarised): 3.3 min (972 k-points) and 5.4 min (2,000 k-points) on 16 vCPUs (Intel Xeon)."]}}